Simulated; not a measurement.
{"formula": "Si2HI", "space_group": "P2_1", "property": "relaxed structure and formation energy", "method": {"name": "r²SCAN+rVV10", "program": "dft", "known_error": "On layered crystals in our tests, it missed measured formation enthalpies by 0.08 eV per atom and volumes by 1.9% on average. Its competing phases and elements may have used any of our builds. Put on one zero, their energies agreed within 0.13 meV per atom in nine of ten, but about one magnetic run in fifty ended in another state."}, "notes": ["A learned potential took the relaxation's first steps, and DFT finished it. No distortion of lower symmetry was looked for, except any that an order of spins or orbitals brings, so the crystal may be unstable against one.", "The values with spin–orbit coupling rest on a further run, with no atom moved. All the others leave it out.", "The hull is built from a list of measured and predicted phases of these elements, in the same method. Most of those were relaxed by a learned potential and then loosely by DFT, which in a few left the potential's cell as it was.", "The formation energy leaves out zero-point energy, which matters with so much hydrogen.", "A label such as Si1 counts that element's sites, in the structure's order.", "Our list of phases has no other structure of this formula, so none was compared.", "The gap in r²SCAN+rVV10 is typically 20 to 30% too narrow, by our tests."], "structure": {"cell": {"a": 6.609, "b": 3.944, "c": 8.053, "beta": 105.67}, "sites": [["Si", "2a", 0.0946, 0, 0.0506], ["Si", "2a", 0.4013, 0.0002, 0.9581], ["H", "2a", 0.1537, 0.9997, 0.2429], ["I", "2a", 0.2964, 0.028, 0.6399]], "relaxed_in": "r²SCAN+rVV10", "before_relaxation": {"source": "a calculated one from the Alexandria database", "space_group": "P2_1", "cell": {"a": 6.681, "b": 3.974, "c": 8.42, "beta": 105.37}, "sites": [["Si", "2a", 0.0942, 0, 0.0472], ["Si", "2a", 0.4017, 0.001, 0.9595], ["H", "2a", 0.154, 0.9995, 0.2318], ["I", "2a", 0.3021, 0.0431, 0.654]]}}, "values": {"formation_energy_eV_per_atom": -0.088, "energy_above_hull_meV_per_atom": 54, "cohesive_energy_eV_per_atom": 3.44, "band_gap_eV": 1.34, "gap_is_direct": true, "least_direct_gap_eV": 1.34, "density_g_per_cm3": 3.02, "volume_Å3_per_atom": 25.26, "magnetic_order": "none", "formation_energy_with_spin_orbit_eV_per_atom": -0.083, "band_gap_with_spin_orbit_eV": 1.3, "least_direct_gap_with_spin_orbit_eV": 1.3, "dimensions_of_bonding": 2, "is_polar": true, "nearest_neighbours_Å": {"Si–H": 1.49, "Si–Si": 2.34, "Si–I": 2.47}, "neighbours": {"Si1": "1 H at 1.49 Å and 3 Si (1 at 2.34 and 2 at 2.36 Å)", "Si2": "3 Si (1 at 2.34 and 2 at 2.36 Å) and 1 I at 2.47 Å", "H": "1 Si at 1.49 Å", "I": "1 Si at 2.47 Å"}, "lowest_mixture_of_other_formulas": [{"formula": "SiH2I2", "space_group": "Fmm2", "share_of_atoms": 0.625, "formation_energy_eV_per_atom": -0.227, "structure_is_from": "our own calculations"}, {"formula": "Si", "share_of_atoms": 0.375}], "energy_above_that_mixture_meV_per_atom": 54}, "notes_on_the_results": {"notes": ["The strongest bonds, judged by their lengths, form layers, and the shortest contact between those is H–I at 3.08 Å.", "The formation energy is relative to diamond Si, H₂ molecules and solid I₂.", "No moments survive from a start with parallel spins.", "The band gap is direct, at the zone-boundary point k = (0, 0, 0.5). Here k is in the reciprocal axes of the conventional cell."]}, "run_times": {"relaxation_and_ground_state": ["The learned potential PET-MAD, first guess at the structure, which DFT may not use (8 atoms): 12 s on 4 vCPUs (Intel Xeon).", "r²SCAN+rVV10 single point, 2 runs (8 atoms): 7 s (32 k-points) and 23 s (48 k-points, spin-polarised) on 4 vCPUs (Intel Xeon).", "r²SCAN+rVV10 relaxation (8 atoms, 48 k-points, 10 steps): 32 s on 4 vCPUs (Intel Xeon).", "r²SCAN+rVV10 relaxation (8 atoms, 200 k-points, 8 steps): 29 s on 16 vCPUs (Intel Xeon).", "r²SCAN+rVV10 single point with band energies (8 atoms, 50 k-points, bands at 116 k-points): 10 s on 16 vCPUs (Intel Xeon).", "r²SCAN+rVV10 single point with band energies, 2 runs (8 atoms, 50 k-points): 13 s (bands at 20 k-points) and 21 s (bands at 29 k-points) on 4 vCPUs (Intel Xeon).", "r²SCAN+rVV10+SOC single point with band energies (8 atoms, 32 k-points, bands at 11 k-points): 7 s on 16 vCPUs (Intel Xeon).", "Together these used 19 vCPU-minutes."]}}